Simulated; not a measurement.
{"formula": "Cu2CdSnTe3S", "space_group": "Cm", "property": "Seebeck coefficient against doping and temperature", "of": {"carriers": "electrons"}, "method": {"name": "Boltzmann equation at a constant relaxation time, on r²SCAN's bands with spin–orbit coupling and without rVV10", "program": "The DFT code and BoltzTraP2 26.3.1", "known_error": "In our tests on six undoped semimetals at 300 K, it had the wrong sign in four, and missed the measured coefficients by 9 to 177 μV/K. In later tests with the DFT code on ScAs and WSi₂, whose bands overlap by over 1 eV, it had the right signs, and missed their small coefficients by up to 7 μV/K. In our tests on 18 doped crystals with gaps under 1 eV in r²SCAN, it missed 76 measured coefficients by 24 μV/K in the median, and nine in ten by under 100."}, "notes": ["BoltzTraP2 interpolated the bands from 368 k-points that symmetry leaves distinct, and misses further points near the edges by about 2 meV.", "The undoped values hang on the gap, and the coefficient above all on the assumption that electrons and holes have the same relaxation time.", "Each mass is that of one parabolic band with as many electrons and the same conductivity or Seebeck coefficient. Those are of the electrons alone, and count the undoped crystal's own among them.", "The values without an axis are for grains of all orientations side by side. In so low a symmetry the axes are the conductivity's principal ones, which are found anew at each doping and temperature.", "While one sign of carrier conducts, the coefficient depends on how the relaxation time changes with energy, and not on its length. The second set of values has scattering in proportion to the density of states, which in doped crystals missed measurements by more, nearly always falling short, and sometimes had the wrong sign.", "Doping only moves the Fermi level in the static crystal's bands, which is crude at 10²¹ per cm³. Phonon drag and polarons are left out, and whether the crystal can be so doped or so heated isn't calculated.", "The remaining notes are on the crystal's structure and ground state.", "The ground state's two gaps alone don't show whether spin–orbit coupling has inverted the bands.", "r²SCAN+rVV10 puts Cu's and Ag's filled d levels too high, so such a compound's gap is typically 0.6 to 1.1 eV too narrow, and can close."], "caution": "Some of these results are doubtful; see the notes after them.", "values": {"net_doping_per_cm3": [1e+18, 1e+19, 1e+20, 1e+21], "seebeck_coefficient_microvolt_per_K": {"300 K": [-236, -148, -49, null], "600 K": [-98, -168, -100, null], "900 K": [-67, -103, -139, null]}, "seebeck_coefficient_with_scattering_by_density_of_states_microvolt_per_K": {"300 K": [-221, -97, -4, null], "600 K": [-155, -136, -24, null], "900 K": [-122, -117, -50, null]}, "seebeck_coefficient_by_axis_microvolt_per_K": {"best conducting": {"300 K": [-224, -148, -50, null], "600 K": [-69, -166, -101, null], "900 K": [-47, -91, -141, null]}, "second": {"300 K": [-270, -148, -49, null], "600 K": [-82, -187, -102, null], "900 K": [-48, -140, -147, null]}, "third": {"300 K": [-216, -148, -49, null], "600 K": [-154, -152, -96, null], "900 K": [-113, -79, -128, null]}}, "conductivity_over_relaxation_time_1e18_per_ohm_m_s": {"300 K": [0.16, 1.2, 9.2, null], "600 K": [0.94, 1.4, 8.6, null], "900 K": [2.6, 2.8, 7.8, null]}, "conductivity_over_relaxation_time_by_axis_1e18_per_ohm_m_s": {"best conducting": {"300 K": [0.18, 1.3, 10, null], "600 K": [1.1, 1.6, 9.8, null], "900 K": [3.0, 3.2, 8.9, null]}, "second": {"300 K": [0.16, 1.2, 9.1, null], "600 K": [0.88, 1.4, 8.6, null], "900 K": [2.4, 2.6, 7.9, null]}, "third": {"300 K": [0.15, 1.0, 8.1, null], "600 K": [0.85, 1.3, 7.5, null], "900 K": [2.3, 2.6, 6.6, null]}}, "undoped_seebeck_coefficient_microvolt_per_K": {"300 K": -112, "600 K": -83, "900 K": -62}, "undoped_seebeck_coefficient_with_scattering_by_density_of_states_microvolt_per_K": {"300 K": -213, "600 K": -155, "900 K": -122}, "undoped_seebeck_coefficient_by_axis_microvolt_per_K": {"best conducting": {"300 K": -34, "600 K": -48, "900 K": -41}, "second": {"300 K": -123, "600 K": -69, "900 K": -44}, "third": {"300 K": -212, "600 K": -143, "900 K": -109}}, "undoped_conductivity_over_relaxation_time_1e18_per_ohm_m_s": {"300 K": 0.098, "600 K": 0.91, "900 K": 2.5}, "undoped_conductivity_over_relaxation_time_by_axis_1e18_per_ohm_m_s": {"best conducting": {"300 K": 0.12, "600 K": 1.1, "900 K": 3.0}, "second": {"300 K": 0.09, "600 K": 0.85, "900 K": 2.3}, "third": {"300 K": 0.085, "600 K": 0.81, "900 K": 2.3}}, "undoped_carriers_of_each_sign_per_cm3": {"300 K": 5.7e+17, "600 K": 6e+18, "900 K": 2e+19}, "fermi_level_above_the_conduction_band_bottom_eV": {"300 K": [-0.02, 0.05, 0.24, null], "600 K": [-0.01, 0.03, 0.22, null], "900 K": [0.01, 0.03, 0.18, null]}, "conductivity_mass_in_electron_masses": {"300 K": [0.24, 0.24, 0.3, null], "600 K": [0.26, 0.26, 0.33, null], "900 K": [0.31, 0.32, 0.37, null]}, "seebeck_mass_in_electron_masses": {"300 K": [0.27, 0.28, 0.36, null], "600 K": [0.3, 0.31, 0.39, null], "900 K": [0.37, 0.37, 0.43, null]}, "highest_power_factor_over_relaxation_time_1e10_W_per_m_K2_s": {"300 K": 2.7, "600 K": 9.2, "900 K": 18}, "doping_at_that_power_factor_per_cm3": {"300 K": 1e+19, "600 K": 2e+20, "900 K": 3e+20}, "seebeck_coefficient_at_that_power_factor_microvolt_per_K": {"300 K": -124, "600 K": -75, "900 K": -102}, "with_a_coefficient_of_at_least_100_microvolt_per_K": {"highest_power_factor_over_relaxation_time_1e10_W_per_m_K2_s": {"600 K": 8.6}, "doping_at_that_power_factor_per_cm3": {"600 K": 1e+20}, "seebeck_coefficient_at_that_power_factor_microvolt_per_K": {"600 K": -101}}, "gap_of_these_bands_eV": 0.11}, "structure": {"cell": {"a": 8.544, "b": 8.569, "c": 7.3, "beta": 125.2}, "sites": [["Cu", "4b", 0, 0.2241, 0], ["Cd", "2a", 0.4687, 0, 0.4588], ["Sn", "2a", 0.0053, 0, 0.4693], ["Te", "2a", 0.6062, 0, 0.1873], ["Te", "4b", 0.1336, 0.25, 0.763], ["S", "2a", 0.101, 0, 0.2046]], "relaxed_in": "r²SCAN+rVV10", "starting_structure": "a calculated one from the Open Quantum Materials Database"}, "ground_state": {"method": "r²SCAN+rVV10", "program": "dft", "energy_above_hull_meV_per_atom": 32, "magnetic_order": "none"}, "notes_on_the_results": {"notes": ["The undoped crystal's own electrons and holes change the coefficient by 10 μV/K or more up to 10¹⁸ per cm³ at 300 K, up to 10¹⁹ at 600 K and up to 10¹⁹ at 900 K, and the second set's often at heavier doping and lower temperature too. Those values hang on the gap, and on giving electrons and holes the same relaxation time. r²SCAN usually makes a gap too narrow. HSE06 gives these bands a gap of 0.62 eV.", "The bands have a gap of 0.11 eV, against a gap of 0.19 eV without spin–orbit coupling. A narrow gap or an overlap can change much with the method, and these results with it.", "Within 0.3 eV of their bottom, the conduction bands have minima at the zone-boundary point k = (1, 0, −0.5) (one valley), at Γ (one valley, 0.04 eV higher) and at the zone-boundary point k = (0, 1, 0) (one valley, 0.27 eV higher). Here k is in the reciprocal axes of the conventional cell. Valleys with a barrier of under 15 meV between them count as one.", "A null Seebeck coefficient at one doping is where the Fermi level would lie over 0.5 eV beyond the gap, which wasn't calculated.", "The highest power factor is sought among the dopings of 10¹⁷ to 10²¹ per cm³ that give the coefficient the carriers' own sign, and leave the Fermi level within 0.5 eV of the gap. At 600 K its coefficient is under 100 μV/K in size, so the carriers' own conduction of heat would leave a poor thermoelectric."]}, "run_times": {"this_property": ["r²SCAN single point, 2 runs (8 atoms): 8 s (45 k-points) and 16 s (180 k-points) on 4 vCPUs (AMD EPYC).", "r²SCAN single point with band energies (8 atoms, 5×5×5 k-mesh, bands at 172 k-points): 20 s on 16 vCPUs (AMD EPYC).", "r²SCAN single point with band energies, 2 runs (8 atoms, 5×5×5 k-mesh): 13 s (bands at 10 k-points) and 15 s (bands at 15 k-points) on 4 vCPUs (AMD EPYC).", "r²SCAN+SOC single point with band energies, 4 runs (8 atoms, 100 k-points): from 27 s (bands at 23 k-points) to 62 s (bands at 188 k-points) on 16 vCPUs (AMD EPYC), summing to 3.2 min.", "BoltzTraP2, band interpolation and Boltzmann transport (8 atoms, 10 bands, 368 irreducible k-points): 23 s on 4 vCPUs (Intel Xeon).", "BoltzTraP2, band interpolation and search for valleys (8 atoms, 10 bands, 368 irreducible k-points): 20 s on 4 vCPUs (Intel Xeon).", "Together these used 63 vCPU-minutes."]}}